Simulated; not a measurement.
{"formula": "AgBiP2Se6", "space_group": "R-3", "property": "the gap's shift by zero-point motion and by warming, and its slope", "method": {"name": "the gap with temperature, starting from the crystal as relaxed in r²SCAN+rVV10", "program": "VASP 6.6.1; our DFT code; the learned potential PET-OMAD", "settings": {"functional": "r2SCAN"}, "run_in": "r²SCAN", "in_general": "Second-order perturbation theory (Allen, Heine and Cardona, non-adiabatic) shifts the ground state's band edges by PBEsol's or r²SCAN's harmonic phonons, corrected for long polar waves. Thermal expansion comes from a learned potential, which relaxes the crystal itself, and its effect from the ground state's method. Anharmonicity, spin–orbit coupling and excitons are omitted. PBE's zero-point shifts mostly lie within 25% of measured ones (Miglio and others, 2020), and slopes are usually too gentle. A run that names no functional takes r²SCAN where the tool allows that for the crystal, and otherwise PBEsol. In our tests on 15 crystals, r²SCAN's zero-point shifts were 40% over measured ones at the median. PBEsol's shifts are ABINIT's or Quantum ESPRESSO 7.5's, with our own pseudopotentials. r²SCAN's are VASP's, from displaced supercells. Our scripts join the sums and work out α, the expansion, supercells' force constants and, outside ABINIT, the longest waves."}, "caution": "Some of these results are doubtful; see the notes after them.", "structure": {"cell": {"a": 6.665, "c": 40.044}, "sites": [["Ag", "6c", 0, 0, 0.0932], ["Bi", "6c", 0, 0, 0.4125], ["P", "6c", 0, 0, 0.2223], ["P", "6c", 0, 0, 0.2789], ["Se", "18f", 0.0009, 0.3746, 0.6274], ["Se", "18f", 0.0113, 0.6475, 0.8716]], "relaxed_in": "r²SCAN+rVV10", "starting_structure": "a measured one from the Crystallography Open Database"}, "values": {"zero-point_shift_of_the_gap_with_r²SCAN's_phonons_in_meV": null, "shift_of_the_gap_at_300_K_from_the_static_crystal's_with_r²SCAN's_phonons_in_meV": null, "change_of_the_gap_with_temperature_near_300_K_with_r²SCAN's_phonons_in_meV/K": null, "change_of_the_gap_with_temperature_near_300_K_at_a_fixed_lattice_with_r²SCAN's_phonons_in_meV/K": null, "zero-point_shift_of_the_gap_at_a_fixed_lattice_with_r²SCAN's_phonons_in_meV": null, "shift_of_the_gap_at_300_K_at_a_fixed_lattice_with_r²SCAN's_phonons_in_meV": null, "band_gap_at_300_K_with_r²SCAN's_phonons_in_eV": null, "Fröhlich_coupling_α_of_the_more_strongly_coupled_carrier_with_r²SCAN's_phonons": null}, "notes_on_the_results": {"notes": ["The gap with temperature, by the non-adiabatic theory of Allen, Heine and Cardona in VASP, with r²SCAN's electrons and harmonic phonons in the ground state's own cell: not settled. In r²SCAN a phonon branch is imaginary or nearly so between the wave vectors that were calculated. Either the crystal is close to a distortion or the interpolation fails, and harmonic averages can't be trusted. With harmonic phonons, Ag would move by over 0.25 Å along each axis at 300 K, which is too far for this theory. What was calculated follows, but may be far off, and counts as no value. Between the ground state's band edges this calculation has a gap of 1.67 eV.", "At a fixed lattice, zero-point motion moves the valence edge (at a point near k = (0.03, 0.13, 0)) by +44 meV and the conduction edge (at Γ) by −62, and so the gap by −106. At 300 K these are +106, −176 and −282 meV.", "For comparison, the long-range field of polar phonons alone would bind a hole by 41 meV (α = 2.7, with ⟨√m⟩² = 2.3 electron masses), and an electron by 14 meV (α = 0.92, with ⟨√m⟩² = 0.28 electron masses). That is Fröhlich's αħω, with ε∞ = 9.0, ε₀ = 19.0 and a mean polar phonon of 15 meV. The Born charges and ε∞ are by perturbation theory in our DFT code, with r²SCAN.", "The phonons' mean energy is 20 meV. The atoms' root mean square displacements along one axis at 0 and 300 K are, in pm: P 4.9 and 12.9; Se 4.9 and 15.5; Ag 6.6 and 26.3; Bi 3.9 and 14.3.", "The thermal expansion is left out, since in the learned potential PET-OMAD, which relaxes the structure in place of DFT, some modes change so steeply with strain that the approximation fails by 300 K, as it does near a soft mode or in a very anharmonic crystal. Taken at face value it gives a mean linear coefficient of 50.2 × 10⁻⁶/K. Any expansion would have been doubtful here, as the learned potential that gives it has no dispersion, which layers, chains and molecules need.", "Without the expansion there are no totals. At a fixed lattice, the gap changes by −0.756 meV/K near 300 K. None of these shifts is settled.", "The phonons were calculated in one supercell, of 80 atoms and with one wave vector for its electrons, and interpolated to a mesh of 12×12×12, with a correction for longer polar waves. Halving that mesh moves the shifts at 0 and 300 K by 12 and 3 meV, and the slope by 0.04 meV/K. The sum's broadening, of 20 meV, makes the polar phonons' part of the slope a tenth or two too steep. The valence edge's shift was taken 0.04 Å⁻¹ from it, at the nearest point that the sums' meshes hold, which makes it less sure. Some phonons come out imaginary or next to zero from the interpolation, and the imaginary ones are left out. Ag moves so far that anharmonicity, which is left out, probably matters at 300 K. Spin–orbit coupling is left out, which with Bi can change an edge and its shift.", "A second run, in a wider supercell, could outlast the 20 hours that a run is given here."]}, "run_times": {"this_calculation": ["Our DFT code, r²SCAN single point (20 atoms, 32 k-points): 20 s on 4 vCPUs (Intel Xeon).", "Our DFT code, r²SCAN DFPT permittivity and Born charges with their ground state (20 atoms, 32 k-points, further k-points of its own for the field's response): 3.0 min on 16 vCPUs (AMD EPYC).", "The learned potential PET-OMAD, relaxation, and quasi-harmonic phonons in supercells (20-atom unit cell): 3.7 min on 4 vCPUs (AMD EPYC).", "Our DFT code, r²SCAN+rVV10 single point with band energies (20 atoms, 25 k-points, bands at 1 k-point): 8 s on 4 vCPUs (AMD EPYC).", "Our DFT code, r²SCAN+rVV10 single point with band energies, 2 runs (20 atoms, 25 k-points, bands at 19 k-points): 7 to 11 s each on 16 vCPUs."]}}